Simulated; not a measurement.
{"formula": "KInO", "space_group": "C2/m", "property": "relaxed structure and formation energy", "method": {"name": "r²SCAN+rVV10", "program": "dft"}, "notes": ["A learned potential took the relaxation's first steps, and DFT finished it. No distortion of lower symmetry was looked for, except any that an order of spins or orbitals brings, so the crystal may be unstable against one.", "The hull is built from a list of measured and predicted phases of these elements, in the same method. Most of those were relaxed by a learned potential and then loosely by DFT, which in a few left the potential's cell as it was.", "The formation energy is relative to bcc K, fcc In and O₂ molecules.", "Our list of phases has no other structure of this formula, so none was compared.", "The gap of an oxide of Zn, Cd, In or tetravalent Sn in r²SCAN+rVV10 is often half the real one."], "caution": "Some of these results are doubtful; see the notes after them.", "values": {"formation_energy_eV_per_atom": -1.289, "energy_above_hull_meV_per_atom": 44, "cohesive_energy_eV_per_atom": 3.43, "band_gap_eV": 0.63, "gap_is_direct": false, "least_direct_gap_eV": 1.22, "density_g_per_cm3": 4.23, "volume_Å3_per_atom": 22.22, "magnetic_order": "none", "dimensions_of_bonding": 3, "is_polar": false, "nearest_neighbours_Å": {"In–O": 2.21, "K–O": 2.72}, "neighbours": {"K": "3 O (2 at 2.72 and 1 at 2.86 Å) [KO₃, with angles of 79 and 94°]", "In": "3 O (1 at 2.21 and 2 at 2.28 Å) [InO₃ trigonal pyramid]", "O": "3 In (1 at 2.21 and 2 at 2.28 Å) and 3 K (2 at 2.72 and 1 at 2.86 Å) [OIn₃K₃ octahedron, angles 79 to 98°]"}, "shortest_distances_of_other_pairs_Å": {"In–In": 3.32, "K–K": 3.45, "K–In": 3.53}, "lowest_mixture_of_other_formulas": [{"formula": "KInO2", "space_group": "R-3m", "share_of_atoms": 0.476, "formation_energy_eV_per_atom": -1.88, "structure_is_from": "the Materials Project"}, {"formula": "KIn2", "space_group": "Imma", "share_of_atoms": 0.286, "formation_energy_eV_per_atom": -0.261, "structure_is_from": "Alexandria"}, {"formula": "K5InO4", "space_group": "P-1", "share_of_atoms": 0.238, "formation_energy_eV_per_atom": -1.523, "structure_is_from": "the Materials Project"}], "energy_above_that_mixture_meV_per_atom": 44}, "structure": {"cell": {"a": 12.972, "b": 3.45, "c": 6.205, "beta": 106.19}, "sites": [["K", "4i", 0.1205, 0, 0.3435], ["In", "4i", 0.3549, 0, 0.149], ["O", "4i", 0.2508, 0, 0.7993]], "relaxed_in": "r²SCAN+rVV10", "before_relaxation": {"source": "a calculated one, made by putting other elements into a structure from the Materials Project or the Crystallography Open Database and relaxing it with the learned potential PET-OMat", "space_group": "C2/m", "cell": {"a": 13.115, "b": 3.565, "c": 6.334, "beta": 106.54}, "sites": [["K", "4i", 0.1211, 0, 0.3437], ["In", "4i", 0.3549, 0, 0.1492], ["O", "4i", 0.2518, 0, 0.7998]]}}, "notes_on_the_results": {"notes": ["With a gap as narrow as this crystal's, r²SCAN+rVV10 can put the wrong valley lowest, as it does in Ge.", "Through its 3 O, In shares edges with 2 In, and corners with 2 In (In–O–In 98°). That count leaves out K.", "The strongest bonds, judged by their lengths, form a three-dimensional network only if contacts that aren't among the listed neighbours are counted too, of which the shortest is K–In at 3.74 Å.", "The relaxed crystal is itself among the listed phases, one built by analogy with a form of KTlO.", "No moments survive from a start with parallel spins.", "The band gap is indirect, from a point near k = (0, 0.46, 0) to a point near k = (0.78, 0, 0.32). The least direct gap lies at a point near k = (0, 0.47, 0). Here k is in the reciprocal axes of the conventional cell."], "on_the_method": {"known_error": "On compounds with a large volume per atom in our tests, it missed measured formation enthalpies by 0.06 eV per atom and volumes by 1.7% on average. Its competing phases and elements may have used any of our builds. Put on one zero, their energies agreed within 0.13 meV per atom in nine of ten, but about one magnetic run in fifty ended in another state."}}, "run_times": {"relaxation_and_ground_state": ["The learned potential PET-MAD, first guess at the structure, which DFT may not use (6 atoms): 9 s on 4 vCPUs (AMD EPYC).", "r²SCAN+rVV10 single point, 2 runs (6 atoms): 12 s (288 k-points) and 17 s (80 k-points, spin-polarised) on 4 vCPUs (Intel Xeon).", "r²SCAN+rVV10 relaxation (6 atoms, 128 k-points, 6 steps): 11 s on 4 vCPUs (AMD EPYC 9R45).", "r²SCAN+rVV10 single point with band energies, 2 runs (6 atoms, 160 k-points): 15 s (bands at 38 k-points) and 22 s (bands at 283 k-points) on 4 vCPUs (Intel Xeon).", "Together these used 5.7 vCPU-minutes."]}}